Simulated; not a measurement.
{"formula": "In2Te3", "space_group": "Imm2", "property": "band gap under pressure", "method": {"name": "r²SCAN+rVV10, from cells of slightly less and more volume with the shape and atoms relaxed, at 0 K", "program": "dft", "known_error": "In our tests of r²SCAN on nine mostly stiff crystals without moments, the gap's dE/d ln V was on average 1.0 eV from the measured one and its dE/dP 7 meV per GPa, though a soft crystal's error per GPa can be many times that."}, "notes": ["The slopes leave out spin–orbit coupling, which can change them.", "The remaining notes are on the crystal's structure and ground state.", "Without spin–orbit coupling, a narrow gap in r²SCAN+rVV10 of a compound of Sb, Te, Hg or Tl can be too wide as well as too narrow."], "caution": "Some of these results are doubtful; see the notes after them.", "values": {"gap_slope_with_pressure_meV_per_GPa": 44.6, "gap_slope_with_log_volume_eV": -1.1, "least_direct_gap_slope_with_log_volume_eV": -0.75, "hydrostatic_bulk_modulus_GPa": 24.7}, "structure": {"cell": {"a": 4.377, "b": 13.178, "c": 6.247}, "sites": [["In", "4d", 0, 0.16, 0], ["Te", "2a", 0, 0, 0.2784], ["Te", "4d", 0, 0.3502, 0.2085]], "relaxed_in": "r²SCAN+rVV10", "starting_structure": "a calculated one from the Materials Project"}, "ground_state": {"method": "r²SCAN+rVV10", "program": "dft", "energy_above_hull_meV_per_atom": 9, "band_gap_eV": 0.56, "band_gap_with_spin_orbit_eV": 0.53, "magnetic_order": "none"}, "notes_on_the_results": {"notes": ["With 2% less and more volume (steps of 0.02 in ln V), and the shape and atoms relaxed, the pressure changes by +0.53 and −0.46 GPa, which is a bulk modulus of 24.7 GPa. Each 1% of volume changes a by 0.27%, b by 0.30% and c by 0.43%.", "The r²SCAN+rVV10 gap changes by +24 meV when squeezed and by −20 meV when stretched, so dE/d ln V is −1.10 eV and dE/dP is 44.6 meV per GPa.", "The least direct gap changes by +16 meV when squeezed and by −14 meV when stretched, so its dE/d ln V is −0.75 eV and its dE/dP is 30.4 meV per GPa.", "A slope of under 1 eV in the volume is within the method's error, so even its sign is unsure.", "The remaining notes are on the crystal's structure and ground state.", "The crystal lies 9 meV per atom above another structure of this formula, one from our own calculations in space group Cc."]}, "run_times": {"this_property": ["r²SCAN+rVV10 relaxation in a fixed cell, 8 runs (5 atoms, 192 k-points): from 7 s (1 step) to 13 s (4 steps) on 16 vCPUs (AMD EPYC), summing to 83 s.", "r²SCAN+rVV10 single point with band energies, 3 runs (5 atoms, 135 k-points, bands at 46 k-points): 14 to 15 s each on 4 vCPUs (AMD EPYC), summing to 43 s.", "Together these used 25 vCPU-minutes."]}}